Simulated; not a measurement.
{"property": "capture of carriers at a defect's level", "host": "silicon", "formula": "Si", "space_group": "Fd-3m", "defect": "Ge on a site of Si next to an interstitial C", "symbol": "Ge_Si–C_i", "level": "(0/-1)", "series": ["Capture at the levels of Ge_Si–C_i in silicon", "Capture at the (0/-1) level of Ge_Si in silicon, alone and with a neighbouring defect", "Capture at the (0/-1) level of C_i in silicon, alone and with a neighbouring defect"], "method": "Every value is calculated by DFT, and not measured, in our plane-wave PAW DFT code. Each is under its method's name: the screened hybrid HSE06; DD-r²SCAN, which is r²SCAN with a share of 1/ε∞ = 0.089 of unscreened exact exchange; the middle-range hybrid HISS; or plain r²SCAN, whose gap is too narrow. The cell has 216 sites, on r²SCAN's lattice, with a shifted 2×2×2 k-mesh and smooth cutoffs centred on 390 eV (HSE06, DD-r²SCAN, HISS and r²SCAN). Each charge's start came from a search of many sites, shapes and spins in r²SCAN and HSE06, on an earlier build. HSE06 relaxed those starts. To find two states that a downhill path joins, one charge's structure is then given the other charge and relaxed. Each method relaxed both states at those spins, and followed each along the line through the minima, with closed shells kept unpolarised. Lower electronic states were searched for at both minima's structures, and not at the other points. The points take a looser SCF tolerance than the default, which moved a test's energy by under 0.2 meV. Where the carrier leaves its orbital on the defect, the difference of the two curves is extended as a straight line. Levels have Kumagai and Oba's correction (Phys. Rev. B 89, 195205), and count from that method's own band edges. Cross-sections follow Alkauskas, Yan and Van de Walle (Phys. Rev. B 90, 075202), on each method's anharmonic curves. All take HSE06's electron–phonon coupling with the bands within 26 meV of the edge, uncorrected for the cell's charge, and a point charge's Sommerfeld factor at HSE06's harmonic mean mass. That analysis is by our own code. There is no spin–orbit coupling, dispersion term, vibrational entropy or narrowing of the gap by vibrations.", "lab_check": {"result": "This kind missed most of the marks that were set before it was compared with measurements. Only its levels passed. The figures are HSE06's, mostly for Si, Ge and GaN, and no gate oxide or silicon nitride was checked.", "levels": "Passed in HSE06 and DD-r²SCAN, and missed in the other two. 55 of 57 were found, and missed by 0.13 eV on average (10% of the gap), and by up to 0.67. DD-r²SCAN's missed by 0.13, HISS's by 0.18 and r²SCAN's by 0.28. Differences within a host missed by 0.14 eV, which is 90% of their mean size, though those over 0.2 eV had the right sign in 93% of pairs. The only three in oxides (Ga₂O₃ and ZnO) were all about 0.4 eV too shallow (34 to 71% of their depth). HSE06's gaps of GaN and AlN are 8% too narrow, and the other hybrids' 5 to 16% too wide. Oxides' gaps may be further off.", "relaxation_energies": "Missed. 20 were too large by 0.17 eV on average (53% of the measured mean), as an offset and not a factor, and the other hybrids' were larger still. In GaN about 0.07 eV of that comes from how the measured ones are defined. Changes within a host were good to 28%, and those over 0.1 eV had the right sign in 96% of pairs. Ten phonon energies were 37% too low, largely as they leave out the ions beyond the cell.", "light": "Missed. All 16 energies were too low, by 0.45 eV on average (17%; DD-r²SCAN's missed by 12% and HISS's by 11%) and by up to 1.3 in ZnO, though changes over 0.2 eV within a host all had the right sign. Ten widths in GaN were within 11% on average, but their order was unreliable.", "cross_sections": "Missed badly. 30 of 44 got a value. The 16 that release under three times their relaxation energy were off by a median factor of 10, and by up to 10⁵. The other 14 were off by a median factor of about 6,000, and by up to 10¹⁰ or more, nearly all too low, as were all 7 at attractive centres.", "barriers": "Missed. The cross-sections' own had a value for only 11, which missed by 0.02 eV on average, or as much as their size. Of the 16 classical barriers on the curves, 8 were under 0.1 eV, and the rest were 0.12 to 2.3 eV. So a high barrier or a small cross-section here doesn't show that the real capture is slow."}, "known_error": "A random sample, of 69 levels of 25 defects, was repeated in HSE06 in a cell about twice as large, at one k-point. In gaps over 2 eV the levels moved by 0.3% of the gap on average, the relaxation energies by 1.5% of their mean and the barriers by 5% of theirs. In narrower gaps those were 1.3%, 7% and 27%, the last mostly in a few cases. Cross-sections typically moved under twofold, but at worst by over 10⁵ (in Ge). By the later, fuller set of those repeats, about one in nine distances between the minima, and one in seven Huang–Rhys factors, moved by 10% or more. Searching 26 crossings in all coordinates changed their barriers by about 20% of their mean, and lowered 5 by over 0.1 eV. In a small cell, VASP's HSE06 repeated 172 sums of the two relaxation energies to 0.3% of their mean in the wider gaps, and to 0.5% in the narrower. In one more it ended in another electronic state, and was 55% higher. A barrier that rests on an extended curve is rough. Searching 61 defects again, with three times the random moves, found a lower state at 7 of their 183 stable charges (4%).", "definitions": "Q is the mass-weighted distance along the straight line from the higher charge's minimum (x = 0) to the lower's (x = 1). A charge's relaxation energy is its energy at the other's structure above its own minimum. Its phonon energy is from the cell's curvature along Q about that minimum, and its Huang–Rhys factor counts the phonons in its relaxation. A barrier on the curves is the least classical energy at which the two states meet, with the carrier at its band's edge. Tunnelling or a crossing off the line can make a real activation energy far lower, and a repulsive centre's field adds to it. Marcus's is (released − λ)²/4λ, for the mean relaxation energy λ, where the two are within twofold. A capture is inverted if it releases more than the final charge's relaxation energy. Light's energies are vertical ones, between the level and that band's edge. They're given where they lie in the gap and both charges keep the carrier on the defect, and don't show that it glows. A width is at half height, for a Gaussian. It takes one vibration along the line for all those in the cell, and so is narrower than they would give wherever soft and stiff ones both take part. A cross-section is for direct capture by many phonons alone, into one final structure, and is the coefficient over √(3kT/m), with the density-of-states mass. It leaves out capture through excited or hydrogen-like states, other vibrations, Auger capture and light, so a real one can be far larger. The carrier is taken to be in its band, though many oxides trap holes by themselves. A host's atom between the sites, with an empty site beside it, has sometimes just swung aside by about 1 Å, with its bonds whole. A small v is a vacancy.", "notes_with_values_in_HSE06_unless_they_name_another_method": ["Some of these results are doubtful; see the notes after them."], "band_gap_eV": {"HSE06": 1.14, "DD-r²SCAN": 1.15, "HISS": 1.42, "r²SCAN": 0.77}, "level_above_valence_band_eV": {"HSE06": 1.03, "DD-r²SCAN": 0.95, "HISS": 1.26, "r²SCAN": 0.72}, "distance_between_the_minima_u½Å": {"HSE06": 1.83, "DD-r²SCAN": 1.8, "HISS": 1.63, "r²SCAN": 1.75}, "longest_move_of_an_atom_Å": {"HSE06": 0.31, "DD-r²SCAN": 0.31, "HISS": 0.28, "r²SCAN": 0.3}, "states": [{"charge": 0, "net_spin_μB": 0, "structure_in_HSE06": "One C lies between the sites, with 3 Si at 1.73 to 1.81 Å. One Ge lies on a 4-fold site of Si, with 4 Si at 2.41 to 2.50 Å. Those two atoms are 3.79 Å apart.", "relaxation_energy_eV": {"HSE06": 0.18, "DD-r²SCAN": 0.18, "HISS": 0.19, "r²SCAN": 0.15}, "phonon_energy_meV": {"HSE06": 21, "DD-r²SCAN": 22, "HISS": 24, "r²SCAN": 21}, "Huang_Rhys_factor": {"HSE06": 8.5, "DD-r²SCAN": 8.3, "HISS": 7.8, "r²SCAN": 7.5}}, {"charge": -1, "net_spin_μB": 1, "structure_in_HSE06": "One C lies between the sites, with 3 Si at 1.76 to 1.80 Å. One Ge lies on a 4-fold site of Si, with 4 Si at 2.41 to 2.48 Å. Those two atoms are 3.78 Å apart.", "relaxation_energy_eV": {"HSE06": 0.07, "DD-r²SCAN": 0.07, "HISS": 0.07, "r²SCAN": 0.06}, "phonon_energy_meV": {"HSE06": 19, "DD-r²SCAN": 20, "HISS": 21, "r²SCAN": 19}, "Huang_Rhys_factor": {"HSE06": 3.5, "DD-r²SCAN": 3.4, "HISS": 3.5, "r²SCAN": 3.0}}], "electron_capture": {"reaction": "Ge_Si–C_i(0) + e⁻ → Ge_Si–C_i(-1)", "centre": "neutral", "energy_released_eV": {"HSE06": 0.11, "DD-r²SCAN": 0.2, "HISS": 0.16, "r²SCAN": 0.06}, "barrier_on_the_curves_eV": {"HSE06": "not found, as the level stops moving", "DD-r²SCAN": "not found, as the level stops moving", "HISS": "not found, as the level stops moving", "r²SCAN": 0.0}, "emitted_light_eV": {"DD-r²SCAN": 0.13, "HISS": 0.08}, "absorbed_light_that_frees_the_carrier_eV": {"HSE06": 0.29, "DD-r²SCAN": 0.38, "HISS": 0.35, "r²SCAN": 0.21}, "doubts_on_the_cross_section": "A value over 1.3e-13 cm² passes what s-wave scattering allows at 300 K, so it only shows that the capture is very fast.", "direct_multiphonon_cross_section_at_300_K_cm²": {"r²SCAN": 2.8e-13}, "in_HSE06": {"coupling_eV_per_u½Å": 0.04, "coupling_taken_at": "Ge_Si–C_i(-1)", "Sommerfeld_factor_at_300_K": 1.0}}, "hole_capture": {"reaction": "Ge_Si–C_i(-1) + h⁺ → Ge_Si–C_i(0)", "centre": "attractive", "energy_released_eV": {"HSE06": 1.03, "DD-r²SCAN": 0.95, "HISS": 1.26, "r²SCAN": 0.72}, "barrier_rests_on_an_extended_curve_in": "HISS", "barrier_on_the_curves_eV": {"HSE06": "not found, as the level stops moving", "DD-r²SCAN": "not found, as the level stops moving", "HISS": "over 1.3", "r²SCAN": "not found, as the level stops moving"}, "emitted_light_eV": {"HSE06": 0.85, "DD-r²SCAN": 0.77, "HISS": 1.08, "r²SCAN": 0.56}, "its_width_at_0_K_eV": {"HSE06": 0.15, "DD-r²SCAN": 0.15, "HISS": 0.17, "r²SCAN": 0.14}, "absorbed_light_that_frees_the_carrier_eV": {"HSE06": 1.09, "DD-r²SCAN": 1.02, "HISS": 1.34, "r²SCAN": 0.77}, "no_cross_section": "The curves give none."}, "agreement_between_methods": {"the_level_lies": {"in the gap's upper half": "HSE06, DD-r²SCAN, HISS and r²SCAN"}, "the_electron's_capture_is": {"inverted": "HSE06, DD-r²SCAN, HISS and r²SCAN"}, "the_hole's_capture_is": {"inverted": "HSE06, DD-r²SCAN, HISS and r²SCAN"}, "range_of_λ_among_the_hybrids_as_percent_of_its_mean": 7}, "atoms_in_HSE06": {"orbital_that_takes_the_carrier": "By Löwdin's projections at x = 0.5 and one k-point, which can make like atoms differ, it has 45% on Si1 (mostly p), and 9% on the half of the atoms that is furthest from the defect.", "bonds_and_near_distances_that_change_most_Å_from_0_to_-1": ["Si1–C1 1.728 → 1.762", "Si2–Ge1 2.501 → 2.475", "Si12–Si9 2.406 → 2.431", "Si8–Si10 2.337 → 2.319", "Si11–Si7 2.337 → 2.319", "Si2–C1 1.804 → 1.790"], "columns": "atom | place at x = 0, in Å from the defect's middle | move to x = 1, in Å | moments at x = 0 and 1, in μB", "nearest_atoms": ["Ge1 | 1.29 -1.29 0.53 | 0.00 0.00 -0.01 | 0.00 0.01", "C1 | -1.29 1.29 -0.53 | 0.00 0.00 0.02 | 0.00 0.03", "Si1 | -1.25 1.25 1.20 | -0.22 0.22 0.03 | 0.00 0.34", "Si2 | -0.07 0.07 -1.07 | 0.00 0.00 0.03 | 0.00 0.02", "Si3 | -2.51 2.51 -1.04 | 0.02 -0.02 -0.02 | 0.00 0.04", "Si4 | 2.80 -0.05 1.94 | -0.01 0.00 -0.01 | 0.00 0.00", "Si5 | 0.05 -2.80 1.94 | 0.00 0.01 -0.01 | 0.00 0.00", "Si6 | 2.75 -2.75 -0.81 | 0.00 0.00 0.00 | 0.00 0.00", "Si7 | 0.21 2.73 2.17 | -0.02 -0.01 0.00 | 0.00 0.04", "Si8 | -2.73 -0.21 2.17 | 0.01 0.02 0.00 | 0.00 0.04", "Si9 | -3.85 3.85 0.52 | 0.04 -0.04 0.00 | 0.00 0.05", "Si10 | -4.05 1.28 3.40 | -0.01 -0.03 0.01 | 0.00 0.02", "Si11 | -1.28 4.05 3.40 | 0.03 0.01 0.01 | 0.00 0.02", "Si12 | -5.27 5.27 -0.79 | 0.01 -0.01 0.02 | 0.00 0.03"]}, "curves_in_HSE06": {"columns": "x | Q in u½Å | the cell's energy in eV above its own minimum, of Ge_Si–C_i(0) | of Ge_Si–C_i(-1). Brackets mark a point that the curve leaves out, as one charge's electrons are changing their state there or before it, and a dash one that wasn't obtained.", "points": ["-3.56 | -6.49 | 2.605 | –", "-2.69 | -4.90 | 1.424 | –", "-1.81 | -3.31 | 0.617 | (0.482)", "-0.88 | -1.61 | 0.141 | 0.141", "0.00 | 0.00 | 0.000 | 0.065", "0.25 | 0.46 | 0.011 | 0.046", "0.50 | 0.91 | 0.045 | 0.025", "0.75 | 1.37 | 0.101 | 0.007", "1.00 | 1.83 | 0.179 | 0.000", "1.96 | 3.57 | (0.679) | 0.177", "2.70 | 4.94 | (1.241) | 0.627", "3.47 | 6.34 | – | (1.199)", "4.43 | 8.09 | – | (2.768)"]}, "host_crystal": {"primitive_cell_Å": ["0.0000 2.7221 -2.7221", "-2.7221 -2.7221 0.0000", "0.0000 2.7221 2.7221"], "supercell_matrix": [[-3, -6, -3], [-3, 0, 3], [-3, 0, -3]], "nearest_image_Å": 16.3, "means_over_directions_in_HSE06": {"optical_permittivity": 11.22, "static_permittivity": 11.2}, "masses_of_one_band_and_valley_in_HSE06": {"electron": {"density_of_states": 0.32, "harmonic_mean": 0.26}, "hole": {"density_of_states": 0.57, "harmonic_mean": 0.22}}}, "notes_on_the_results": {"notes_with_values_in_HSE06_unless_they_name_another_method": ["In HSE06, DD-r²SCAN and HISS the level stops moving along the line before it reaches the conduction band. An excited state, which an extended curve may follow, or other motions could still take it there, so this doesn't show that electrons are captured slowly.", "In HSE06, DD-r²SCAN and r²SCAN the level stops moving along the line before it reaches the valence band. An excited state, which an extended curve may follow, or other motions could still take it there, so this doesn't show that holes are captured slowly."]}, "run_times": ["HSE06 relaxation and search for lower electronic states in our DFT code, 3 runs (217 atoms): 35 to 45 s each on one H100.", "HSE06 in our DFT code: both charges' relaxations, the points of both curves, and the searches for lower electronic states (217 atoms): 369 s on one H100.", "HSE06 relaxation of the perfect supercell, and band edges in the primitive cell, in our DFT code (216 atoms): 16 s on one H200.", "HSE06 electron–phonon couplings with the band edges in our DFT code (217 atoms): 355 s on one H100.", "DD-r²SCAN in our DFT code: both charges' relaxations, the points of both curves, and the searches for lower electronic states (217 atoms): 540 s on one H100.", "DD-r²SCAN relaxation of the perfect supercell, and band edges in the primitive cell, in our DFT code (216 atoms): 20 s on one H200.", "HISS in our DFT code: both charges' relaxations, the points of both curves, and the searches for lower electronic states (217 atoms): 457 s on one H100.", "HISS relaxation of the perfect supercell, and band edges in the primitive cell, in our DFT code (216 atoms): 29 s on one H200.", "r²SCAN in our DFT code: both charges' relaxations, the points of both curves, and the searches for lower electronic states (217 atoms): 3,336 s on 32 vCPUs (AMD EPYC 9755).", "r²SCAN relaxation of the perfect supercell, and band edges in the primitive cell, in our DFT code (216 atoms): 44 s on 32 vCPUs (AMD EPYC)."]}